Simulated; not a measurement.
{"formula": "HfTiIr2Sb2", "space_group": "Pm", "property": "Mössbauer parameters", "of": {"nucleus": "193Ir"}, "method": {"name": "r²SCAN", "program": "dft", "known_error": "These runs use's own PAW data, which differ from the ground state's."}, "notes": ["Spin–orbit coupling is left out, which can move the gradients at and beside Hf, Ir and Sb. In our tests it moved some heavy elements' by next to nothing, and Bi's in Bi₂Se₃ by over half.", "Where the asymmetry is near 1, the signs and Vzz's axis say little.", "The remaining notes are on the crystal's structure and ground state.", "With spin–orbit coupling a gap in r²SCAN is usually too narrow, so it needn't be nearer the real one than the gap without."], "caution": "The crystal's structure or ground state is in some doubt; see the notes after the results.", "values": {"sites": {"Ir1": {"isomer_shift_mm_per_s": 0.55, "quadrupole_splitting_mm_per_s": 1.07, "Vzz_1e21_V_per_m2": 6.91, "asymmetry": 0.05, "Vzz_axis": "along its bonds to Sb and Ti"}, "Ir2": {"isomer_shift_mm_per_s": 0.45, "quadrupole_splitting_mm_per_s": -1.31, "Vzz_1e21_V_per_m2": -7.68, "asymmetry": 0.82, "Vzz_axis": "along a"}, "Ir3": {"isomer_shift_mm_per_s": 0.42, "quadrupole_splitting_mm_per_s": -0.91, "Vzz_1e21_V_per_m2": -5.92, "asymmetry": 0.05, "Vzz_axis": "along its bonds to Hf and Sb"}, "Ir4": {"isomer_shift_mm_per_s": 0.51, "quadrupole_splitting_mm_per_s": -1.24, "Vzz_1e21_V_per_m2": -7.14, "asymmetry": 0.91, "Vzz_axis": "along a"}, "Ir5": {"isomer_shift_mm_per_s": 0.54, "quadrupole_splitting_mm_per_s": -1.22, "Vzz_1e21_V_per_m2": -7.02, "asymmetry": 0.92, "Vzz_axis": "along b"}, "Ir6": {"isomer_shift_mm_per_s": 0.46, "quadrupole_splitting_mm_per_s": 1.06, "Vzz_1e21_V_per_m2": 6.87, "asymmetry": 0.17, "Vzz_axis": "along its bonds to Sb and Ti"}, "Ir7": {"isomer_shift_mm_per_s": 0.41, "quadrupole_splitting_mm_per_s": 0.04, "Vzz_1e21_V_per_m2": 0.28, "asymmetry": 0.38, "Vzz_axis": "along its bonds to Sb and Ti"}, "Ir8": {"isomer_shift_mm_per_s": 0.52, "quadrupole_splitting_mm_per_s": 1.13, "Vzz_1e21_V_per_m2": 7.26, "asymmetry": 0.21, "Vzz_axis": "along its bonds to Sb and Ti"}}, "mean_isomer_shift_mm_per_s": 0.48}, "structure": {"cell": {"a": 8.796, "b": 4.401, "c": 13.192, "beta": 109.47}, "sites": [["Hf", "1a", 0, 0, 0], ["Hf", "1a", 0.2501, 0, 0.4972], ["Hf", "1a", 0.5019, 0, 0], ["Hf", "1b", 0.1236, 0.5, 0.7471], ["Ti", "1a", 0.7497, 0, 0.4988], ["Ti", "1b", 0.3764, 0.5, 0.25], ["Ti", "1b", 0.6264, 0.5, 0.7487], ["Ti", "1b", 0.8756, 0.5, 0.25], ["Ir", "1a", 0.0564, 0, 0.6201], ["Ir", "1a", 0.3158, 0, 0.1277], ["Ir", "1a", 0.5664, 0, 0.6239], ["Ir", "1a", 0.8145, 0, 0.129], ["Ir", "1b", 0.1873, 0.5, 0.3703], ["Ir", "1b", 0.4412, 0.5, 0.8718], ["Ir", "1b", 0.6867, 0.5, 0.3743], ["Ir", "1b", 0.933, 0.5, 0.8727], ["Sb", "1a", 0.126, 0, 0.249], ["Sb", "1a", 0.3771, 0, 0.7466], ["Sb", "1a", 0.6268, 0, 0.2528], ["Sb", "1a", 0.8721, 0, 0.7476], ["Sb", "1b", 0.2516, 0.5, 0.0005], ["Sb", "1b", 0.5031, 0.5, 0.4989], ["Sb", "1b", 0.7514, 0.5, 0.0018], ["Sb", "1b", 0.9957, 0.5, 0.4948]], "relaxed_in": "r²SCAN", "starting_structure": "a calculated one from the Open Quantum Materials Database"}, "ground_state": {"method": "r²SCAN", "program": "dft", "energy_above_hull_meV_per_atom": 8, "magnetic_order": "none"}, "notes_on_the_results": {"notes": ["The parameters are for atoms at rest. Velocities are for the γ ray of 73 keV. The splitting has the sign of eQVzz, for the ground level's tabulated quadrupole moment Q of +751 mb (Stone, IAEA, INDC(NDS)-0833, 2021). A site's number counts its element's sites in the structure's order.", "By Löwdin's projections in the DFT code, Ir2's d orbitals hold 8.16 electrons, and dxy + dx²−y² − (dxz + dyz)/2 − dz² is −0.01, with z along the axis of Vzz; Ir4's d orbitals hold 8.15 electrons, and dxy + dx²−y² − (dxz + dyz)/2 − dz² is −0.02, with z along the axis of Vzz; Ir8's d orbitals hold 8.15 electrons, and dxy + dx²−y² − (dxz + dyz)/2 − dz² is +0.01, with z along the axis of Vzz. These counts move charge from anions to cations, so they compare only between sites with like neighbours, and to about 0.03 electron. A positive imbalance makes Vzz more positive, but uneven p orbitals, which aren't counted, often outweigh it.", "The isomer shift is against Ir metal, from the density at the nucleus by a straight line that is fitted to the measured shifts of 7 sites. So few sites make the known error itself unsure, and five of them are complex ions, which we calculated in salts of our own choice.", "The remaining notes are on the crystal's structure and ground state.", "The ground state's band edges weren't searched for again with spin–orbit coupling, so its gap with that may be too wide.", "Without spin–orbit coupling, a narrow gap in r²SCAN of a compound of Sb, Te, Hg or Tl can be too wide as well as too narrow."]}, "run_times": {"this_property": ["r²SCAN single point with electric field gradients (24 atoms, 72 k-points): 2.7 min on 4 vCPUs (Intel Xeon).", "r²SCAN single point (24 atoms, 72 k-points): 61 s on 16 vCPUs (AMD EPYC).", "Together these used 27 vCPU-minutes."]}}